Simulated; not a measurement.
{"formula": "CsRh5Te8", "space_group": "C2/m", "property": "orbital make-up of the electronic states", "method": {"name": "r²SCAN+rVV10, with Löwdin's projections of the states", "program": "our DFT code", "known_error": "In our tests on 61 crystals, our DFT code and VASP agreed within 0.05 eV on a centre and 1 point on a share nine times in ten, but another choice of orbitals often changes a share by 10 to 60% of itself, and typically moves a centre by 0.1 eV, or by 0.3 for an early metal's d and 0.7 for a metal's p."}, "notes": ["Our DFT code projects the states on free atoms' orbitals, made orthogonal by Löwdin's method, and our own script averages over energy, so counts and shares are approximate.", "A shell's centre is the mean energy of the middle 80% of its filled states, over all its element's atoms, and its marks are the means around their 10% and 90% points. Its count includes its share of the bonds, so a formally empty shell has one too.", "Energies are from the Fermi level, and states are counted down to −12 eV, or −17 for Cs 5p, Te 5s and Te 5p. A shell may have gaps between its marks, so its centre is a mean and needn't be a level. Weight in a distant band can pull a mark far out, and the centre too.", "Densities of states are of both spins, and are converged to about 5%, except beside narrow peaks and in dips. Those at the Fermi level are averaged over about 0.1 eV, so beside a steep edge they take in its tail.", "The empty d shell of Cs isn't projected on, though those of Ca, Sr and Ba are. So the other atoms' figures take in part of that weight, and can read up to about a fifth higher than they would beside one of those three.", "The rest of the states lies in shells that aren't named, such as most elements' outer s, or in no orbital, as between the atoms. Most metals' empty p shells aren't projected on, so their neighbours' counts and shares take in part of that weight.", "These states are calculated without spin–orbit coupling, which would split Cs 5p and Te 5p."], "values": {"filled_shells": {"Cs 5p": {"electrons_per_atom": 6.0, "centre_eV": -9.7, "lower_mark_eV": -10.1, "upper_mark_eV": -9.4}, "Rh 4d": {"electrons_per_atom": 8.3, "centre_eV": -2.85, "lower_mark_eV": -5.0, "upper_mark_eV": -1.2}, "Te 5s": {"electrons_per_atom": 1.8, "centre_eV": -11.89, "lower_mark_eV": -12.9, "upper_mark_eV": -8.4}, "Te 5p": {"electrons_per_atom": 4.2, "centre_eV": -3.61, "lower_mark_eV": -5.8, "upper_mark_eV": -0.9}}, "states_at_the_fermi_level_per_eV_per_atom": 0.34, "mean_states_per_eV_per_atom_in_ranges_from_the_fermi_level": {"−1.5 to 0 eV": 0.64, "−0.3 to 0 eV": 0.45, "0 to 0.3 eV": 0.35, "0 to 1.5 eV": 0.5}, "shares_at_the_fermi_level_percent": {"Te 5p": 59, "Rh 4d": 35, "Te 5s": 3, "the rest": 4}, "states_at_the_fermi_level_per_eV_per_atom_of_its_element": {"Rh 4d": 0.33, "Te 5s": 0.016, "Te 5p": 0.34}}, "structure": {"cell": {"a": 20.424, "b": 4.004, "c": 9.095, "beta": 104.03}, "sites": [["Cs", "2a", 0, 0, 0], ["Rh", "2d", 0, 0.5, 0.5], ["Rh", "4i", 0.161, 0, 0.4831], ["Rh", "4i", 0.2037, 0, 0.8199], ["Te", "4i", 0.0725, 0, 0.6504], ["Te", "4i", 0.2624, 0, 0.347], ["Te", "4i", 0.3232, 0, 0.0116], ["Te", "4i", 0.4082, 0, 0.6633]], "relaxed_in": "r²SCAN+rVV10", "starting_structure": "a calculated one from the Alexandria database"}, "ground_state": {"method": "r²SCAN+rVV10", "program": "our DFT code", "energy_above_hull_meV_per_atom": 12, "magnetic_order": "none"}, "notes_on_the_results": {"notes": ["Within 1.5 eV of the Fermi level the density of states, per eV and atom and averaged over about 0.1 eV, is highest (1.01) at the lower end of that range. Within 1.5 eV of the Fermi level it is lowest (0.31) at +0.10 eV."]}, "run_times": {"this_property": ["Our DFT code, r²SCAN+rVV10 single point with density of states (14 atoms, 324 k-points, 2,312-point k-mesh for the density of states): 4.3 min on 16 vCPUs (Intel Xeon)."]}}